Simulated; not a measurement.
{"formula": "MnS", "space_group": "Fm-3m", "property": "the elastic constants, and the bulk, shear and Young's moduli", "method": {"name": "small strains, starting from the crystal as relaxed in vdW-DF3-opt2", "program": "VASP 6.6.1", "run_in": "vdW-DF3-opt2", "as_run": ["VASP strained the relaxed crystal, in vdW-DF3-opt2."], "in_general": "The cell is strained slightly along each independent direction, its atoms are relaxed, and the elastic constants are read from the stresses, in the ground state's own method and magnetic order. The moduli are Hill's means for a dense polycrystal at 0 K. They say how a perfect crystal gives at first, and nothing of when it yields or breaks. Our DFT code, VASP or ABINIT gives the forces and stresses, and our own scripts fit the constants to them. Outside our DFT code they also relax the atoms, and they correct VASP's stress for its cutoff."}, "notes": ["VASP strained the relaxed crystal, in vdW-DF3-opt2."], "values": {"bulk_modulus_in_GPa": 81, "shear_modulus_in_GPa": 44, "Young's_modulus_in_GPa": 113}, "structure": {"cell": {"a": 5.085}, "sites": [["Mn", "4a", 0, 0, 0], ["S", "4b", 0.5, 0.5, 0.5]], "relaxed_in": "vdW-DF3-opt2", "starting_structure": "a measured one from the Crystallography Open Database"}, "notes_on_the_results": {"notes": ["Elastic constants in GPa (atoms relaxed under strains of about 1%, averaged over magnetic domains): C₁₁ = 154, C₁₂ = 45.1, C₄₄ = 38.7.", "A polycrystal, by Hill's mean: bulk modulus 81.5 GPa, shear modulus 44.5 GPa, Young's modulus 113 GPa, Poisson's ratio 0.27."]}, "run_times": {"this_calculation": ["The learned potential PET-OMat, finite-difference Hessian to precondition DFT's relaxation, 5 runs (4 atoms): 1 s each on 4 vCPUs (Intel Xeon), summing to 5 s.", "VASP, vdW-DF3-opt2 relaxation in a fixed cell for the elastic constants, 5 runs (4 atoms, 864 k-points, spin-polarised, 1 step): 88 s to 2.3 min each on 16 vCPUs, summing to 8.8 min.", "Together these used 2.4 vCPU-hours."]}}